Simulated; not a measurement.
{"formula": "Rb2UTe3O12", "space_group": "R-3m", "property": "Bader charges", "method": {"name": "r²SCAN, with Bader's analysis of the density", "program": "our DFT code", "known_error": "In our tests on over 100 crystals, our DFT code's and VASP's mean charges of an element differed by 0.01 e in the median, and by about 0.3 e at most, in perchlorates, where our DFT code's match a calculation with all the electrons."}, "notes": ["A Bader charge is not an oxidation state: in a salt it's usually smaller, and in an alloy it also counts how the atoms share the space.", "Our own script averages the atoms' charges, and gives any maximum of the density on a bond between two like atoms of a non-metal or metalloid to those atoms.", "Electrons between the atoms, as in an electride, count as an atom's unless the density has a maximum there.", "The values leave out spin–orbit coupling.", "The remaining notes are on the crystal's structure and ground state.", "A partly filled 5f shell has several states in r²SCAN, and a calculation can end in one that is up to 0.1 eV per atom above the lowest, with another gap and another ranking of the magnetic orders.", "The ground state's moments on uranium are the spins alone, without the orbital moments that spin–orbit coupling brings. The real moments on uranium, and their order, may be quite different, or they may vanish.", "r²SCAN can give a metal moments that are too large, or that the real one lacks, and can choose the wrong order."], "caution": "The crystal's structure or ground state is in some doubt; see the notes after the results.", "structure": {"cell": {"a": 7.341, "c": 18.917}, "sites": [["Rb", "6c", 0, 0, 0.3844], ["U", "3a", 0, 0, 0], ["Te", "9d", 0.5, 0, 0.5], ["O", "18h", 0.1305, 0.8695, 0.1841], ["O", "18h", 0.1367, 0.8633, 0.9336]], "relaxed_in": "r²SCAN", "starting_structure": "a calculated one from the Alexandria database"}, "values": {"mean_charges_e": {"Rb": 0.92, "U": 2.84, "Te": 3.33, "O": -1.22}, "mean_basin_volumes_Å3": {"Rb": 30.1, "U": 15.6, "Te": 9.1, "O": 15.8}}, "ground_state": {"method": "r²SCAN", "program": "our DFT code", "energy_above_hull_meV_per_atom": 17, "magnetic_order": "antiferromagnetic", "kind_of_order_is_decided_in_this_method": false}, "notes_on_the_results": {"notes": ["The remaining notes are on the crystal's structure and ground state.", "The magnetic order is undecided, since the lowest states are too close to rank with confidence.", "The ground state's Fermi level lies about 0.8 eV above a gap of about 1.8 eV, with 4 electrons between them for every 36 atoms. r²SCAN puts the filled 5f levels of uranium too high and the empty ones too low, which can close a gap. Such salts are usually insulators, so the real crystal may well have a gap."]}, "run_times": {"this_property": ["Our DFT code, r²SCAN single point with Bader charges (36 atoms, 200 k-points, spin-polarised): 4.7 min on 16 vCPUs (Intel Xeon)."]}}